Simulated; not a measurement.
{"formula": "Sr3Pd4In4", "space_group": "I-43m", "property": "relaxed structure and formation energy", "method": {"name": "r²SCAN", "program": "dft", "known_error": "On alloys and other crystals with few anions or none in our tests, it missed measured formation enthalpies by 0.05 eV per atom and volumes by 1.5% on average. Its competing phases and elements may have used any of our builds. Put on one zero, their energies agreed within 0.13 meV per atom in nine of ten, but about one magnetic run in fifty ended in another state."}, "notes": ["A learned potential took the relaxation's first steps, and DFT finished it. No distortion of lower symmetry was looked for, except any that an order of spins or orbitals brings, so the crystal may be unstable against one.", "The hull is built from a list of measured and predicted phases of these elements, in the same method. Most of those were relaxed by a learned potential and then loosely by DFT, which in a few left the potential's cell as it was.", "In our tests the cohesive energies of 22 transition metals missed by 0.4 eV per atom on average, and a compound carries its elements' errors in proportion.", "The states at the Fermi level are averaged over about 0.1 eV.", "The formation energy is relative to fcc Sr (ferromagnetic in r²SCAN, unlike the real metal; the moments lower that metal by about 8 meV per Sr atom), fcc Pd (ferromagnetic in r²SCAN, unlike the real metal; the moments lower that metal by about 10 meV per Pd atom) and tetragonal In."], "structure": {"cell": {"a": 8.245}, "sites": [["Sr", "6b", 0, 0.5, 0.5], ["Pd", "8c", 0.1249, 0.1249, 0.1249], ["In", "8c", 0.3066, 0.3066, 0.3066]], "relaxed_in": "r²SCAN", "before_relaxation": {"source": "a calculated one from the Alexandria database", "space_group": "I-43m", "cell": {"a": 8.317}, "sites": [["Sr", "6b", 0, 0.5, 0.5], ["Pd", "8c", 0.1251, 0.1251, 0.1251], ["In", "8c", 0.3066, 0.3066, 0.3066]]}}, "values": {"formation_energy_eV_per_atom": -0.66, "energy_above_hull_meV_per_atom": 55, "cohesive_energy_eV_per_atom": 3.51, "band_gap_eV": 0.0, "states_at_fermi_level_per_eV_per_atom": 0.26, "unenhanced_sommerfeld_coefficient_mJ_per_K2_per_mol_of_atoms": 0.61, "density_g_per_cm3": 6.8, "volume_Å3_per_atom": 25.48, "magnetic_order": "none", "dimensions_of_bonding": 3, "is_polar": false, "nearest_neighbours_Å": {"Pd–In": 2.59, "Sr–In": 3.39}, "neighbours": {"Sr": "8 In (4 at 3.39 and 4 at 3.91 Å), 4 Pd at 3.42 Å and 4 Sr at 4.12 Å", "Pd": "4 In (1 at 2.59 and 3 at 2.74 Å), 3 Pd at 2.91 Å and 3 Sr at 3.42 Å", "In": "4 Pd (1 at 2.59 and 3 at 2.74 Å) and 6 Sr (3 at 3.39 and 3 at 3.91 Å)"}, "lowest_mixture_of_other_formulas": [{"formula": "SrPdIn", "space_group": "Pnma", "share_of_atoms": 0.545, "formation_energy_eV_per_atom": -0.72, "structure_is_from": "the Materials Project"}, {"formula": "SrPd3In2", "space_group": "P6mm", "share_of_atoms": 0.273, "formation_energy_eV_per_atom": -0.719, "structure_is_from": "our own calculations"}, {"formula": "SrPdIn2", "space_group": "Cmcm", "share_of_atoms": 0.182, "formation_energy_eV_per_atom": -0.697, "structure_is_from": "the Materials Project"}], "energy_above_that_mixture_meV_per_atom": 55}, "notes_on_the_results": {"notes": ["Another structure of this formula, one from Alexandria in space group Immm, lies 42 meV per atom below the crystal. That structure has a formation energy of −0.702 eV per atom and 23.9 Å³ per atom, and is listed with 11 atoms in its primitive cell. On its own mesh of k-points, that structure's gap is zero in r²SCAN.", "No lower state came from starting with parallel spins.", "Its electrons could fill whole bands, but these overlap the next by at least 0.98 eV."]}, "run_times": {"relaxation_and_ground_state": ["The learned potential PET-MAD, first guess at the structure, which DFT may not use (11 atoms): 15 s on 4 vCPUs (AMD EPYC).", "r²SCAN single point, 5 runs (11 atoms): from 11 s (5×5×5 k-mesh, light settings) to 29 s (5×5×5 k-mesh, spin-polarised, light settings) on 4 vCPUs (Intel Xeon), summing to 1.7 min.", "r²SCAN relaxation (11 atoms, 6×6×6 k-mesh, 3 steps): 7 s on 16 vCPUs (Intel Xeon).", "r²SCAN single point with band energies (11 atoms, 6×6×6 k-mesh, bands at 47 k-points): 36 s on 4 vCPUs (Intel Xeon).", "Together these used 12 vCPU-minutes."]}}